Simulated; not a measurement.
{"formula": "VO(AsO4)", "space_group": "Pnma", "property": "surface energy and band edges", "of": {"face": "(0 0 1)", "termination": "2 O (out of VO2), with V (out of VO2) at 0.15 Å, O at 0.64 Å, As at 1.02 Å, 4 O at 1.88 Å, As at 2.75 Å, O at 3.13 Å, VO2 at 3.65 Å and VO2 at 3.79 Å beneath it as cut"}, "method": {"name": "r²SCAN on a slab, with HSE06 for the band edges that are marked so", "program": "dft", "known_error": "In our tests on ten faces, ionisation energies were on average 0.4 eV off in HSE06 and 0.8 in r²SCAN, and up to 1.1 and 1.7 too low (MgO), and seven faces' affinities 0.3 and 0.4 eV off on average, and up to 0.9 and 1.2; the surface energy is untested."}, "notes": ["The band edges are the crystal's own, and leave out the face's states in the gap.", "The cut isn't flat, but goes round some atoms.", "The cut breaks 4.0 V–O (1.85 Å) bonds per nm², for the two new faces together.", "The slab is bare and stoichiometric. A learned potential (PET-OMat) chose its cut and starting positions, from which r²SCAN relaxed it, with its middle held. A reconstruction may have been missed.", "The remaining notes are on the crystal's structure and ground state.", "In our tests on thirteen oxides of pentavalent V, the gap in r²SCAN was from 13% narrower than the measured one to 30% wider, and more often wider."], "caution": "Some of these results are doubtful; see the notes after them.", "structure": {"cell": {"a": 7.812, "b": 6.337, "c": 7.328}, "sites": [["V", "4c", 0.1714, 0.25, 0.2364], ["As", "4c", 0.3805, 0.25, 0.6184], ["O", "4c", 0.0632, 0.25, 0.0027], ["O", "4c", 0.2016, 0.25, 0.4871], ["O", "4c", 0.3627, 0.25, 0.1696], ["O", "8d", 0.1207, 0.5401, 0.2572]], "relaxed_in": "r²SCAN", "starting_structure": "a calculated one from the Materials Cloud three-dimensional crystals database, as copied in the data set Massive Atomic Diversity", "slab": {"atoms": 84, "thickness_A": 22.0, "surface_cell": {"a": 6.34, "b": 7.81, "gamma": 90.0}}}, "values": {"surface_energy_J_per_m2": 0.58, "ionisation_energy_eV": 8.02, "electron_affinity_eV": 5.75, "ionisation_energy_hse06_eV": 8.84, "electron_affinity_hse06_eV": 5.26, "gap_at_face_eV": 2.03, "filled_surface_states_above_valence_top_eV": 0.23, "tensile_surface_stress_averaged_over_directions_N_per_m": 0.8, "outer_atoms_move_out_from_slab_middle_A": {"O": -0.08}}, "ground_state": {"method": "r²SCAN", "program": "dft", "energy_above_hull_meV_per_atom": 0, "magnetic_order": "none"}, "notes_on_the_results": {"notes": ["Relaxing moves O atoms by up to 1.1 Å, so the values are of a face that has rearranged, and may no longer end as it was cut."]}, "run_times": {"this_property": ["The learned potential PET-OMat, first guess at the structure, which DFT may not use (28 atoms): 10 s on 4 vCPUs (Intel Xeon).", "The learned potential PET-OMat, screening and relaxations of candidate slabs, 4 runs: from 4.0 min (at most 128 atoms, 1 face) to 15 min (at most 128 atoms, 12 faces) on 16 vCPUs (AMD EPYC), summing to 31 min.", "r²SCAN relaxation in a fixed cell, 6 runs (cell with vacuum): from 26 s (56 atoms, 9 k-points, 7 steps) to 63 s (84 atoms, 9 k-points, 9 steps) on 16 vCPUs (AMD EPYC), summing to 4.2 min.", "r²SCAN single point, 6 runs (cell with vacuum): from 16 s (56 atoms, 12 k-points) to 40 s (84 atoms, 8 k-points) on 16 vCPUs (AMD EPYC), summing to 2.7 min.", "r²SCAN single point, 6 runs: from 14 s (28 atoms, 48 k-points) to 45 s (56 atoms, 4 k-points, cell with vacuum) on 4 vCPUs (AMD EPYC), summing to 2.5 min.", "r²SCAN single point with band energies, 3 runs (84 atoms, cell with vacuum): from 61 s to 70 s (both of those: 12 k-points, bands at 16 k-points) on 16 vCPUs (AMD EPYC), summing to 3.3 min.", "r²SCAN single point with band energies, 2 runs (28 atoms, bands at 1 k-point): 13 s (24 k-points) and 18 s (36 k-points) on 4 vCPUs (AMD EPYC).", "HSE06 single point with band energies (28 atoms, 36 k-points, bands at 1 k-point): 28 s on 16 vCPUs (AMD EPYC).", "HSE06 single point, 3 runs (56 atoms, 4 k-points, cell with vacuum): 54 to 69 s each on 16 vCPUs (AMD EPYC), summing to 3.1 min.", "Together these used 12 vCPU-hours.", "These runs were for 3 cuts of its faces together."]}}